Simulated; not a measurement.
{"formula": "Sc3CSe2", "space_group": "C2/m", "property": "electric field gradients and quadrupole couplings", "method": {"name": "r²SCAN", "program": "dft", "known_error": "In our tests on 74 crystals, 83 quadrupole couplings of various elements lay typically 10% from the measured ones, and within 25% four times in five, though small ones can be far off."}, "notes": ["The gradients are for atoms at rest. Vzz is the tensor's principal value of largest size. A coupling is the size of eQVzz/h, for the isotope's tabulated quadrupole moment Q (Stone, IAEA, INDC(NDS)-0833, 2021). A site's number counts its element's sites in the structure's order."], "caution": "Some of these results are doubtful; see the notes after them.", "values": {"sites": {"Sc1": {"Vzz_1e21_V_per_m2": 1.66, "asymmetry": 0.76, "Vzz_axis": "towards a neighbouring Se", "isotope": "45Sc", "quadrupole_coupling_size_MHz": 8.81, "highest_NQR_line_MHz": 1.77}, "Sc2": {"Vzz_1e21_V_per_m2": 1.59, "asymmetry": 0.98, "isotope": "45Sc", "quadrupole_coupling_size_MHz": 8.48, "highest_NQR_line_MHz": 1.63}, "C": {"Vzz_1e21_V_per_m2": -0.07, "asymmetry": 0.78}, "Se1": {"Vzz_1e21_V_per_m2": -1.52, "asymmetry": 0.09}, "Se2": {"Vzz_1e21_V_per_m2": -5.86, "asymmetry": 0.56}, "Se3": {"Vzz_1e21_V_per_m2": 4.39, "asymmetry": 0.67}}}, "structure": {"cell": {"a": 6.3, "b": 10.901, "c": 6.53, "beta": 108.9}, "sites": [["Sc", "4i", 0.2999, 0, 0.7948], ["Sc", "8j", 0.2454, 0.3154, 0.7913], ["C", "4g", 0, 0.3326, 0], ["Se", "2a", 0, 0, 0], ["Se", "2d", 0, 0.5, 0.5], ["Se", "4h", 0, 0.1587, 0.5]], "relaxed_in": "r²SCAN", "starting_structure": "a guess, made by putting other elements into another crystal's structure, and relaxing or resizing it with learned potentials"}, "ground_state": {"method": "r²SCAN", "program": "dft", "energy_above_hull_meV_per_atom": 0, "magnetic_order": "none"}, "notes_on_the_results": {"notes": ["At C, Se1, Se2 and Se3, a coarser mesh of k-points may change the gradient by up to a quarter, or by 0.04 × 10²¹ V/m² where it is small.", "Where the asymmetry is near 1, Vzz's sign and axis say little."]}, "run_times": {"this_property": ["r²SCAN single point with electric field gradients, 2 runs (12 atoms): 12 s (448 k-points) and 25 s (864 k-points) on 16 vCPUs (AMD EPYC)."]}}